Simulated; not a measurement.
{"series": "A free film of polar orthorhombic (Pca2₁) HfO2 with (111) faces, 5 layers of cations thick, in a 1×2 cell, at its crystal's own lattice, with n × (OH⁻ added on the polarisation's positive face and H⁺ added on its negative one) in the cell", "what_changes": "the number n", "about": "These values are gathered from the members' own records, and the series may have further members that aren't given here. A pair of members is compared in the methods that have both. The methods disagree on it if two put it in opposite orders, each by more than any stated margin, and it's otherwise too close to tell if one is within that margin. Signs are counted likewise. A percentage is null where the mean size is within the margin. Agreement between methods doesn't show that they're right.", "quantities": [{"quantity": "the film's energy over the compound's usual crystal, against free H2O at 0 K, in meV per cation", "methods_and_checks": ["Single points, in VASP unless another code is named, on r²SCAN+rVV10 structures that the learned potential PET-MAD searched, at 0 K with static nuclei. One-shot HSE06 is HSE06's energy and levels on r²SCAN+rVV10's orbitals, without self-consistency. It hasn't been checked against measurements. A search with twice the effort, from another seed, found a lower form, by over 0.02 J/m², in 3 of 34 films with an ending or moved ions that keep their phase. The largest gain was 0.09 J/m², or 8% of their mean surface energy. The records give the forms so found, but a film with no such start may have missed as much."], "members": [{"member": "n = 1", "note": "Its faces have over 11 μC/cm² of uncancelled charge.", "r²SCAN+rVV10": 462.0, "r²SCAN": 410.9, "PBEsol": 390.2, "LDA": 437.8, "one-shot HSE06": 388.9}, {"member": "n = 3", "note": "Its faces have over 11 μC/cm² of uncancelled charge.", "r²SCAN+rVV10": 372.7, "r²SCAN": 334.9, "PBEsol": 314.5, "LDA": 338.4, "one-shot HSE06": 330.4}], "agreement": {"margin": 3.0, "all methods": {"on_each_member's_sign": {"agree": 2, "disagree": 0}, "on_each_pair's_order": {"agree": 1, "disagree": 0}}, "r²SCAN against r²SCAN+rVV10": {"on_each_member's_sign": {"agree": 2, "disagree": 0}, "on_each_pair's_order": {"agree": 1, "disagree": 0}, "mean_difference": -44.5, "mean_absolute_difference_as_percent_of_the_mean_size": 10.7, "mean_absolute_difference_in_changes_between_members_as_percent_of_their_mean_size": 14.9}, "PBEsol against r²SCAN+rVV10": {"on_each_member's_sign": {"agree": 2, "disagree": 0}, "on_each_pair's_order": {"agree": 1, "disagree": 0}, "mean_difference": -65.0, "mean_absolute_difference_as_percent_of_the_mean_size": 15.6, "mean_absolute_difference_in_changes_between_members_as_percent_of_their_mean_size": 15.2}, "LDA against r²SCAN+rVV10": {"on_each_member's_sign": {"agree": 2, "disagree": 0}, "on_each_pair's_order": {"agree": 1, "disagree": 0}, "mean_difference": -29.2, "mean_absolute_difference_as_percent_of_the_mean_size": 7.0, "mean_absolute_difference_in_changes_between_members_as_percent_of_their_mean_size": 11.3}, "one-shot HSE06 against r²SCAN+rVV10": {"on_each_member's_sign": {"agree": 2, "disagree": 0}, "on_each_pair's_order": {"agree": 1, "disagree": 0}, "mean_difference": -57.7, "mean_absolute_difference_as_percent_of_the_mean_size": 13.8, "mean_absolute_difference_in_changes_between_members_as_percent_of_their_mean_size": 34.5}}}, {"quantity": "the film's gap, in eV", "methods_and_checks": ["Single points, in VASP unless another code is named, on r²SCAN+rVV10 structures that the learned potential PET-MAD searched, at 0 K with static nuclei. One-shot HSE06 is HSE06's energy and levels on r²SCAN+rVV10's orbitals, without self-consistency. The crystals' ionisation energies in HSE06, one-shot or self-consistent, against 9 from photoemission on oxides and GaN: 7% off on average (our mark is 10%), and 3 are too large in size; the changes between them are 71% off (mark 50%), and 24 of 27 go the right way. This missed our marks. A search with twice the effort, from another seed, found a lower form, by over 0.02 J/m², in 3 of 34 films with an ending or moved ions that keep their phase. The largest gain was 0.09 J/m², or 8% of their mean surface energy. The records give the forms so found, but a film with no such start may have missed as much. With hydrogen on the faces, the levels depend on which of several nearly tied arrangements is lowest. In 33 of our first 94 watered films with several forms, those within 0.1 eV of each other differed by over 0.5 eV in the vacuum's step, and by up to 1.9 eV, or 30% of an ionisation energy. One-shot gaps are wider than self-consistent ones by 10% in TiO2, 32% in CeO2, and within 5% of them in our other compounds that had both."], "members": [{"member": "n = 1", "note": "Its faces have over 11 μC/cm² of uncancelled charge.", "r²SCAN+rVV10": 3.75, "one-shot HSE06": 4.99}, {"member": "n = 3", "note": "Its faces have over 11 μC/cm² of uncancelled charge.", "r²SCAN+rVV10": 4.04, "one-shot HSE06": 5.18}], "agreement": {"margin": 0.05, "one-shot HSE06 against r²SCAN+rVV10": {"on_each_member's_sign": {"agree": 2, "disagree": 0}, "on_each_pair's_order": {"agree": 1, "disagree": 0}, "mean_difference": 1.19, "mean_absolute_difference_as_percent_of_the_mean_size": 30.6, "mean_absolute_difference_in_changes_between_members_as_percent_of_their_mean_size": 34.5}}}, {"quantity": "the energy of the change from the bare film, against free H2O at 0 K, in eV for each pair of charges", "methods_and_checks": ["Single points, in VASP unless another code is named, on r²SCAN+rVV10 structures that the learned potential PET-MAD searched, at 0 K with static nuclei. One-shot HSE06 is HSE06's energy and levels on r²SCAN+rVV10's orbitals, without self-consistency. It hasn't been checked against measurements. A search with twice the effort, from another seed, found a lower form, by over 0.02 J/m², in 3 of 34 films with an ending or moved ions that keep their phase. The largest gain was 0.09 J/m², or 8% of their mean surface energy. The records give the forms so found, but a film with no such start may have missed as much."], "members": [{"member": "n = 1", "note": "Its faces have over 11 μC/cm² of uncancelled charge.", "r²SCAN+rVV10": -3.082, "r²SCAN": -2.874, "PBEsol": -2.74, "LDA": -3.146, "one-shot HSE06": -2.534}, {"member": "n = 3", "note": "Its faces have over 11 μC/cm² of uncancelled charge.", "r²SCAN+rVV10": -2.218, "r²SCAN": -1.971, "PBEsol": -1.922, "LDA": -2.373, "one-shot HSE06": -1.624}], "agreement": {"margin": 0.03, "all methods": {"on_each_member's_sign": {"agree": 2, "disagree": 0}, "on_each_pair's_order": {"agree": 1, "disagree": 0}}, "r²SCAN against r²SCAN+rVV10": {"on_each_member's_sign": {"agree": 2, "disagree": 0}, "on_each_pair's_order": {"agree": 1, "disagree": 0}, "mean_difference": 0.227, "mean_absolute_difference_as_percent_of_the_mean_size": 8.6, "mean_absolute_difference_in_changes_between_members_as_percent_of_their_mean_size": 4.5}, "PBEsol against r²SCAN+rVV10": {"on_each_member's_sign": {"agree": 2, "disagree": 0}, "on_each_pair's_order": {"agree": 1, "disagree": 0}, "mean_difference": 0.319, "mean_absolute_difference_as_percent_of_the_mean_size": 12.0, "mean_absolute_difference_in_changes_between_members_as_percent_of_their_mean_size": 5.3}, "LDA against r²SCAN+rVV10": {"on_each_member's_sign": {"agree": 2, "disagree": 0}, "on_each_pair's_order": {"agree": 1, "disagree": 0}, "mean_difference": -0.11, "mean_absolute_difference_as_percent_of_the_mean_size": 4.1, "mean_absolute_difference_in_changes_between_members_as_percent_of_their_mean_size": 10.5}, "one-shot HSE06 against r²SCAN+rVV10": {"on_each_member's_sign": {"agree": 2, "disagree": 0}, "on_each_pair's_order": {"agree": 1, "disagree": 0}, "mean_difference": 0.571, "mean_absolute_difference_as_percent_of_the_mean_size": 21.5, "mean_absolute_difference_in_changes_between_members_as_percent_of_their_mean_size": 5.3}}}, {"quantity": "the vacuum's level beside the polarisation's negative face, over that beside its positive one, in eV", "methods_and_checks": ["Single points, in VASP unless another code is named, on r²SCAN+rVV10 structures that the learned potential PET-MAD searched, at 0 K with static nuclei. One-shot HSE06 is HSE06's energy and levels on r²SCAN+rVV10's orbitals, without self-consistency. It hasn't been checked against measurements. A search with twice the effort, from another seed, found a lower form, by over 0.02 J/m², in 3 of 34 films with an ending or moved ions that keep their phase. The largest gain was 0.09 J/m², or 8% of their mean surface energy. The records give the forms so found, but a film with no such start may have missed as much. With hydrogen on the faces, the levels depend on which of several nearly tied arrangements is lowest. In 33 of our first 94 watered films with several forms, those within 0.1 eV of each other differed by over 0.5 eV in the vacuum's step, and by up to 1.9 eV, or 30% of an ionisation energy."], "members": [{"member": "n = 1", "note": "Its faces have over 11 μC/cm² of uncancelled charge.", "r²SCAN+rVV10": 0.91, "r²SCAN": 0.92, "PBEsol": 0.83, "LDA": 0.83}, {"member": "n = 3", "note": "Its faces have over 11 μC/cm² of uncancelled charge.", "r²SCAN+rVV10": -1.0, "r²SCAN": -1.0, "PBEsol": -0.91, "LDA": -0.9}], "agreement": {"margin": 0.05, "all methods": {"on_each_member's_sign": {"agree": 2, "disagree": 0}, "on_each_pair's_order": {"agree": 1, "disagree": 0}}, "r²SCAN against r²SCAN+rVV10": {"on_each_member's_sign": {"agree": 2, "disagree": 0}, "on_each_pair's_order": {"agree": 1, "disagree": 0}, "mean_difference": 0.005, "mean_absolute_difference_as_percent_of_the_mean_size": 0.5, "mean_absolute_difference_in_changes_between_members_as_percent_of_their_mean_size": 0.5}, "PBEsol against r²SCAN+rVV10": {"on_each_member's_sign": {"agree": 2, "disagree": 0}, "on_each_pair's_order": {"agree": 1, "disagree": 0}, "mean_difference": 0.005, "mean_absolute_difference_as_percent_of_the_mean_size": 8.9, "mean_absolute_difference_in_changes_between_members_as_percent_of_their_mean_size": 8.9}, "LDA against r²SCAN+rVV10": {"on_each_member's_sign": {"agree": 2, "disagree": 0}, "on_each_pair's_order": {"agree": 1, "disagree": 0}, "mean_difference": 0.01, "mean_absolute_difference_as_percent_of_the_mean_size": 9.4, "mean_absolute_difference_in_changes_between_members_as_percent_of_their_mean_size": 9.4}}}, {"quantity": "the polar shift in the film's middle, as a percentage of the crystal's", "methods_and_checks": ["Single points, in VASP unless another code is named, on r²SCAN+rVV10 structures that the learned potential PET-MAD searched, at 0 K with static nuclei. One-shot HSE06 is HSE06's energy and levels on r²SCAN+rVV10's orbitals, without self-consistency. It hasn't been checked against measurements. A search with twice the effort, from another seed, found a lower form, by over 0.02 J/m², in 3 of 34 films with an ending or moved ions that keep their phase. The largest gain was 0.09 J/m², or 8% of their mean surface energy. The records give the forms so found, but a film with no such start may have missed as much. With hydrogen on the faces, the levels depend on which of several nearly tied arrangements is lowest. In 33 of our first 94 watered films with several forms, those within 0.1 eV of each other differed by over 0.5 eV in the vacuum's step, and by up to 1.9 eV, or 30% of an ionisation energy."], "members": [{"member": "n = 1", "note": "Its faces have over 11 μC/cm² of uncancelled charge.", "r²SCAN+rVV10": 90.0}, {"member": "n = 3", "note": "Its faces have over 11 μC/cm² of uncancelled charge.", "r²SCAN+rVV10": 123.0}]}]}